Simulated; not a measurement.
{"formula": "BaSnSeS", "space_group": "P6_3mc", "property": "piezoelectric response", "method": {"name": "r²SCAN+rVV10, from the Berry phases and stresses of strained cells, the Born charges and the vibrations at Γ, at 0 K, with the response to a field in r²SCAN", "program": "dft", "known_error": "In our tests of r²SCAN on three crystals like wurtzite, d₃₃ was 2 to 20% from the measured one, and a soft crystal's coefficients, or those whose electrons' and atoms' parts largely cancel, can be much further off."}, "notes": ["The coefficients are the independent ones of one domain, in Voigt's notation, with x along a and y in the plane of a and b. e is for a held strain, and d for a free crystal. Both change sign in the inverted crystal.", "The values leave out spin–orbit coupling."], "caution": "The crystal's structure or ground state is in some doubt; see the notes after the results.", "values": {"largest_longitudinal_e_C_per_m2": null, "largest_longitudinal_d_pC_per_N": null, "largest_shear_d_pC_per_N": null, "size_of_hydrostatic_d_pC_per_N": null, "largest_longitudinal_g_mV_m_per_N": null, "largest_thickness_coupling_k2_percent": null, "largest_shear_thickness_coupling_k2_percent": null, "largest_clamped_film_e31f_C_per_m2": null, "largest_harvesting_figure_GPa": null, "e_C_per_m2": null, "d_pC_per_N": null}, "structure": {"cell": {"a": 5.077, "c": 11.851}, "sites": [["Ba", "2b", "1/3", "2/3", 0], ["Sn", "2a", 0, 0, 0.2239], ["Se", "2b", "1/3", "2/3", 0.6984], ["S", "2a", 0, 0, 0.4322]], "relaxed_in": "r²SCAN+rVV10", "starting_structure": "a calculated one from the Alexandria database"}, "ground_state": {"method": "r²SCAN+rVV10", "program": "dft", "energy_above_hull_meV_per_atom": 147, "magnetic_order": "none"}, "notes_on_the_results": {"notes": ["No reliable coefficients were found. With the atoms free, the lowest eigenvalue of the elastic constants, which counts a shear's constant twice, is −3.1 GPa, so in this method the structure is mechanically unstable. The lowest eigenvalue belongs to the strain ε₆, with x along a and y in the plane of a and b. What the strained cells gave in r²SCAN+rVV10 follows. Those numbers are for a cell that is held in this shape, and don't count as results. Elastic constants, with the atoms free and no field: C₁₁ = 43.8, C₁₂ = 46.9, C₁₃ = 19.0, C₃₃ = 56.5 and C₄₄ = 8.6 GPa. Piezoelectric stress coefficients, with x along a and y in the plane of a and b: e₁₅ = −0.85, e₃₁ = −0.68 and e₃₃ = 0.32 C/m².", "The remaining notes are on the crystal's structure and ground state.", "At its size, the gap in r²SCAN+rVV10 is typically 20 to 40% too narrow, by our tests, and can be under half the real one."]}, "run_times": {"this_property": ["r²SCAN+rVV10 finite-difference Γ-point phonons with their ground state (8 atoms, 108 k-points): 44 s on 16 vCPUs (Intel Xeon).", "r²SCAN DFPT permittivity and Born charges with their ground state (8 atoms, 108 k-points, 324-point k-mesh for the density and further k-points of its own for the field's response): 1.8 min on 16 vCPUs (Intel Xeon).", "r²SCAN+rVV10 single point with Berry-phase polarisation, 5 runs (8 atoms, 147 k-points): 17 to 52 s each on 4 vCPUs (Intel Xeon), summing to 2.5 min.", "Together these used 50 vCPU-minutes."]}}